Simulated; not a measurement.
{"formula": "C15H11N3O3", "space_group": "Cc", "property": "band gap", "method": {"name": "HSE06, without phonons or spin–orbit coupling, but for the values that name the coupling", "program": "dft", "known_error": ""}, "notes": ["Coordinates of k are in the reciprocal axes of the conventional cell."], "structure": {"cell": {"a": 13.214, "b": 4.643, "c": 20.288, "beta": 98.03}, "sites": [["C", "4a", 0, 0.0538, 0], ["C", "4a", 0.0054, 0.2184, 0.7815], ["C", "4a", 0.0287, 0.4503, 0.8252], ["C", "4a", 0.0539, 0.4034, 0.5869], ["C", "4a", 0.0815, 0.1109, 0.7451], ["C", "4a", 0.0974, 0.0697, 0.5043], ["C", "4a", 0.1243, 0.297, 0.5487], ["C", "4a", 0.1488, 0.0269, 0.7153], ["C", "4a", 0.2294, 0.1158, 0.4312], ["C", "4a", 0.3351, 0.2964, 0.3128], ["C", "4a", 0.36, 0.07, 0.3573], ["C", "4a", 0.407, 0.4012, 0.2753], ["C", "4a", 0.4295, 0.4477, 0.0379], ["C", "4a", 0.4568, 0.2179, 0.0805], ["C", "4a", 0.4569, 0.0543, 0.8626], ["H", "4a", 0.0738, 0.4243, 0.1223], ["H", "4a", 0.1035, 0.5483, 0.8296], ["H", "4a", 0.1585, 0.2581, 0.9527], ["H", "4a", 0.2004, 0.3873, 0.5546], ["H", "4a", 0.2072, 0.0445, 0.1875], ["H", "4a", 0.2592, 0.3886, 0.3065], ["H", "4a", 0.2911, 0.2621, 0.9044], ["H", "4a", 0.3533, 0.5359, 0.0335], ["H", "4a", 0.3872, 0.4229, 0.7409], ["H", "4a", 0.4755, 0.2332, 0.8964], ["H", "4a", 0.4797, 0.2716, 0.4652], ["O", "4a", 0.2314, 0.3821, 0.4331], ["O", "4a", 0.2979, 0.2242, 0.1149], ["O", "4a", 0.4041, 0.1115, 0.6532], ["N", "4a", 0.1651, 0.0449, 0.9643], ["N", "4a", 0.2897, 0.0453, 0.8965], ["N", "4a", 0.3817, 0.1029, 0.1189]], "relaxed_in": "r²SCAN+rVV10", "starting_structure": "a measured one from the Crystallography Open Database"}, "values": {"band_gap_eV": 2.71, "gap_type": "direct", "valence_top_at": "zone-boundary point k = (0.5, 0.5, −0.5)", "conduction_bottom_at": "zone-boundary point k = (0.5, 0.5, −0.5)", "least_direct_gap_eV": 2.71, "band_gap_with_spin_orbit_eV": 2.71}, "ground_state": {"method": "r²SCAN+rVV10", "program": "dft", "energy_above_hull_meV_per_atom": 355, "band_gap_eV": 1.96, "magnetic_order": "none"}, "notes_on_the_results": {"notes": ["The valence bands are as high at a point near k = (0.08, 0.53, 0), to within 0.01 eV.", "Spin–orbit coupling doesn't change the gap in r²SCAN on this structure, and so is taken not to change HSE06's.", "The remaining notes are on the crystal's structure and ground state.", "Its volume ends 7% smaller than in the measured structure from which it began. The calculation leaves out thermal and zero-point expansion."]}, "run_times": {"this_property": ["HSE06 single point with band energies (64 atoms, 15 k-points, bands at 6 k-points): 2.1 min on 16 vCPUs (Intel Xeon).", "r²SCAN single point, 2 runs (64 atoms): 21 s (15 k-points) and 37 s (80 k-points) on 16 vCPUs (Intel Xeon).", "r²SCAN single point with band energies, 2 runs (64 atoms, 15 k-points): 15 s (bands at 26 k-points) and 32 s (bands at 49 k-points) on 16 vCPUs (Intel Xeon).", "r²SCAN+SOC single point with band energies (64 atoms, 15 k-points, with a search for the band edges over many further k-points): 86 s on 16 vCPUs (AMD EPYC).", "Together these used 84 vCPU-minutes.", "Of these, the runs added for a study of the band edges with spin–orbit coupling (methods run: r²SCAN, r²SCAN+SOC) used 51 vCPU-minutes.", "A calculation may also rest on runs that weren't added for it."]}}